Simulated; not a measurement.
{"formula": "Cr2RhN", "space_group": "P-6m2", "property": "altermagnetism and spin splitting", "method": {"name": "r²SCAN", "program": "dft", "known_error": "Its classing of a given order agreed with a second analysis for all 137 antiferromagnets in our tests, so it is as sure as the calculated order and structure."}, "notes": ["The remaining notes are on the crystal's structure and ground state.", "A non-collinear magnetic order, of which none was calculated, may be lower.", "r²SCAN can give a metal moments that are too large, or that the real one lacks, and can choose the wrong order."], "caution": "The crystal's structure or ground state is in some doubt; see the notes after the results.", "values": {"is_altermagnet": false, "largest_spin_moment_within_a_sphere_μB": 2.12, "best_other_order_less_best_altermagnet_meV_per_magnetic_atom": -264}, "structure": {"cell": {"a": 2.763, "c": 6.767}, "sites": [["Cr", "2g", 0, 0, 0.3156], ["Rh", "1c", "1/3", "2/3", 0], ["N", "1f", "2/3", "1/3", 0.5]], "relaxed_in": "r²SCAN", "starting_structure": "a calculated one from the Alexandria database"}, "ground_state": {"method": "r²SCAN", "program": "dft", "energy_above_hull_meV_per_atom": 92, "magnetic_order": "antiferromagnetic"}, "notes_on_the_results": {"notes": ["In the calculated order, spins are opposed in all of the Cr–Cr pairs at 2.50 Å and in 2/3 at 2.76 Å. The real crystal's pattern can be another.", "It isn't an altermagnet, since a translation takes one spin's atoms to the other's, which makes the two spins' bands the same at every k-point. Of the orders that were searched, the best altermagnet lies 264 meV per Cr higher. That compares the best order of each sort on the structure and k-points of the search's rougher runs, and so leaves out what each gains by relaxing.", "The remaining notes are on the crystal's structure and ground state.", "In its magnetic order, a distortion strains the crystal by up to 0.4% and shifts atoms by up to 0.05 Å, which is averaged out in the structure that is given."]}}